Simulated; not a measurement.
{"formula": "Ca3Pd2Al9", "space_group": "Immm", "property": "Bader charges", "method": {"name": "r²SCAN, with Bader's analysis of the density", "program": "our DFT code", "known_error": "In our tests on over 100 crystals, our DFT code's and VASP's mean charges of an element differed by 0.01 e in the median, and by about 0.3 e at most, in perchlorates, where our DFT code's match a calculation with all the electrons."}, "notes": ["Sites are numbered by element in the order of the structure's list, and are given only where an element's atoms differ by 0.05 e or more.", "A Bader charge is not an oxidation state: in a salt it's usually smaller, and in an alloy it also counts how the atoms share the space.", "Our own script averages the atoms' charges, and gives any maximum of the density on a bond between two like atoms of a non-metal or metalloid to those atoms.", "Electrons between the atoms, as in an electride, count as an atom's unless the density has a maximum there."], "structure": {"cell": {"a": 4.349, "b": 9.939, "c": 12.486}, "sites": [["Ca", "2a", 0, 0, 0], ["Ca", "4i", 0, 0, 0.2995], ["Pd", "4h", 0, 0.1899, 0.5], ["Al", "2d", 0.5, 0, 0.5], ["Al", "8l", 0, 0.2827, 0.1281], ["Al", "8l", 0, 0.3621, 0.3439]], "relaxed_in": "r²SCAN", "starting_structure": "a calculated one from the Alexandria database"}, "values": {"mean_charges_e": {"Ca": 1.32, "Pd": -2.04, "Al": 0.01}, "charges_of_unlike_sites_e": {"Al1": 0.33, "Al2": 0.09, "Al3": -0.14}, "mean_basin_volumes_Å3": {"Ca": 13.7, "Pd": 27.5, "Al": 19.3}}, "ground_state": {"method": "r²SCAN", "program": "our DFT code", "energy_above_hull_meV_per_atom": 66, "magnetic_order": "none"}, "run_times": {"this_property": ["Our DFT code, r²SCAN single point with Bader charges (14 atoms, 375 k-points): 17 s on 16 vCPUs (AMD EPYC)."]}}